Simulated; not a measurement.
{"formula": "Bi2Sn5S8", "space_group": "P-3m1", "property": "relaxed structure and formation energy", "method": {"name": "r²SCAN+rVV10", "program": "dft", "known_error": "On layered crystals in our tests, it missed measured formation enthalpies by 0.08 eV per atom and volumes by 1.9% on average. Its competing phases and elements may have used any of our builds. Put on one zero, their energies agreed within 0.13 meV per atom in nine of ten, but about one magnetic run in fifty ended in another state."}, "notes": ["The values with spin–orbit coupling rest on a further run, with no atom moved. All the others leave it out. In our tests on four compounds of Pb, formation energies lay 0.12 eV per atom below measured enthalpies on average without the coupling, and 0.03 below with it.", "The hull is built from a list of measured and predicted phases of these elements, in the same method. Most of those were relaxed by a learned potential and then loosely by DFT, which in a few left the potential's cell as it was.", "Without spin–orbit coupling, which lowers free atoms of Tl, Pb, Bi and Po, the cohesive energy is too high.", "A label such as Sn1 counts that element's sites, in the structure's order.", "The formation energy is relative to rhombohedral Bi, grey Sn and orthorhombic S₈.", "Our list of phases has no other structure of this formula, so none was compared."], "caution": "Some of these results are doubtful; see the notes after them.", "structure": {"cell": {"a": 4.063, "c": 26.067}, "sites": [["Bi", "2c", 0, 0, 0.3942], ["Sn", "1a", 0, 0, 0], ["Sn", "2d", "1/3", "2/3", 0.1293], ["Sn", "2d", "1/3", "2/3", 0.741], ["S", "2c", 0, 0, 0.1935], ["S", "2d", "1/3", "2/3", 0.3223], ["S", "2d", "1/3", "2/3", 0.5524], ["S", "2d", "1/3", "2/3", 0.9355]], "relaxed_in": "r²SCAN+rVV10", "before_relaxation": {"source": "a calculated one, made by putting other elements into a structure from the Materials Project or the Crystallography Open Database and relaxing it with the learned potential PET-OMat", "space_group": "P-3m1", "cell": {"a": 4.102, "c": 26.955}, "sites": [["Bi", "2c", 0, 0, 0.3847], ["Sn", "1a", 0, 0, 0], ["Sn", "2d", "1/3", "2/3", 0.1266], ["Sn", "2d", "1/3", "2/3", 0.7466], ["S", "2c", 0, 0, 0.1891], ["S", "2d", "1/3", "2/3", 0.3144], ["S", "2d", "1/3", "2/3", 0.5633], ["S", "2d", "1/3", "2/3", 0.937]]}}, "values": {"formation_energy_eV_per_atom": -0.427, "energy_above_hull_meV_per_atom": 72, "cohesive_energy_eV_per_atom": 3.56, "band_gap_eV": 0.0, "states_at_fermi_level_per_eV_per_atom": 0.01, "unenhanced_sommerfeld_coefficient_mJ_per_K2_per_mol_of_atoms": 0.02, "density_g_per_cm3": 5.65, "volume_Å3_per_atom": 24.84, "magnetic_order": "none", "formation_energy_with_spin_orbit_eV_per_atom": -0.381, "band_gap_with_spin_orbit_eV": 0.0, "states_at_fermi_level_with_spin_orbit_per_eV_per_atom": 0.06, "dimensions_of_bonding": 2, "is_polar": false, "nearest_neighbours_Å": {"Bi–S": 2.73, "Sn–S": 2.87}, "neighbours": {"Bi": "6 S (3 at 2.73 and 3 at 3.00 Å)", "Sn1, Sn2 and Sn3": "6 S at 2.87 to 2.90 Å [SnS₆ octahedron]", "S1 and S4": "6 Sn at 2.88 to 2.90 Å", "S2": "3 Sn at 2.87 Å and 3 Bi at 3.00 Å", "S3": "3 Bi at 2.73 Å"}, "lowest_mixture_of_other_formulas": [{"formula": "SnS", "space_group": "Pnma", "share_of_atoms": 0.667, "formation_energy_eV_per_atom": -0.522, "structure_is_from": "the Materials Project"}, {"formula": "Bi2S3", "space_group": "Pnma", "share_of_atoms": 0.333, "formation_energy_eV_per_atom": -0.454, "structure_is_from": "the Materials Project"}], "energy_above_that_mixture_meV_per_atom": 72}, "notes_on_the_results": {"notes": ["DFT reaches this structure both by itself and after a learned potential has taken the relaxation's first steps. No distortion of lower symmetry was looked for, except any that an order of spins or orbitals brings, so the crystal may be unstable against one.", "The states at the Fermi level are averaged over about 0.1 eV. The mesh of k-points doesn't resolve so few, so they and the Sommerfeld coefficient are only rough.", "Through its 6 S, Bi shares edges with 6 Bi and 3 Sn, and corners with 3 Sn. Through their 6 S, Sn1 and Sn2 each share edges with 12 Sn, and corners with 6 Sn (Sn–S–Sn 179 to 180°). Through its 6 S, Sn3 shares edges with 3 Bi and 9 Sn, and corners with 3 Bi and 3 Sn (Sn–S–Sn 179°).", "The strongest bonds, judged by their lengths, form layers, and the shortest contact between those is S–S at 3.60 Å.", "No moments survive from a start with parallel spins.", "Any gap is under 0.05 eV, as the valence and conduction bands touch or nearly do. They are at most 0.04 eV apart.", "With spin–orbit coupling it has no gap, as the valence and conduction bands overlap by at least 0.15 eV.", "Its bands, in r²SCAN+rVV10, touch or overlap only slightly, and that functional can close a real gap."]}, "run_times": {"relaxation_and_ground_state": ["The learned potential PET-MAD, first guess at the structure, which DFT may not use (15 atoms): 12 s on 4 vCPUs (Intel Xeon).", "r²SCAN+rVV10 single point, 3 runs (15 atoms): from 8 s (36 k-points, spin-polarised) to 11 s (144 k-points, light settings) on 4 vCPUs, summing to 29 s.", "r²SCAN+rVV10 single point (15 atoms, 144 k-points, spin-polarised, light settings): 9 s on 16 vCPUs (AMD EPYC).", "r²SCAN+rVV10 relaxation (15 atoms, 144 k-points, 7 steps): 4 s on one H100 GPU.", "r²SCAN+rVV10 relaxation, 3 runs (15 atoms): from 7 s (49 k-points, 4 steps) to 20 s (288 k-points, 2 steps) on 4 vCPUs (AMD EPYC), summing to 39 s.", "r²SCAN+rVV10 single point with band energies, 3 runs (15 atoms, 144 k-points): from 14 s (bands at 26 k-points) to 53 s (bands at 265 k-points) on 4 vCPUs, summing to 91 s.", "r²SCAN+rVV10 single point with density of states (15 atoms, 98 k-points, 784-point k-mesh for the density of states): 11 s on 16 vCPUs (AMD EPYC).", "r²SCAN+rVV10+SOC single point with density of states (15 atoms, 98 k-points, 784-point k-mesh for the density of states): 2.3 min on 16 vCPUs (AMD EPYC).", "r²SCAN+rVV10+SOC single point with band energies (15 atoms, 98 k-points, bands at 10 k-points): 39 s on 4 vCPUs (Intel Xeon 6975P-C).", "Together these used 56 vCPU-minutes and 4 s of an H100."]}}